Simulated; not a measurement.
{"title": "Infrared bands before and after a step. First ligand exchange, on AlN(10-10), with one NH₂ on each top Al and one H on each top N: SiMe₃(NMe₂) binds at N–H and loses NMe₂ as HNMe₂", "sort": "first ligand exchange", "process": "Steps of this sort occur in an inhibitor's adsorption for area-selective deposition. These molecules and this surface are one of many combinations that were calculated for comparison, and need not be a working process.", "equation": "N–H* + SiMe₃(NMe₂) → N–SiMe₃* + HNMe₂", "notation": "A star marks what is bound to the surface. Me is methyl and NMe₂ is dimethylamido.", "surface": "AlN(10-10), with one NH₂ on each top Al and one H on each top N", "molecules": ["SiMe₃(NMe₂), (dimethylamino)trimethylsilane (DMATMS)", "HNMe₂, dimethylamine"], "series": [{"series": "on several surfaces: SiMe₃(NMe₂) binds at X–H and loses NMe₂ as HNMe₂", "what_changes": "the surface", "here": "AlN(10-10), with one NH₂ on each top Al and one H on each top N"}, {"series": "on AlN(10-10), with one NH₂ on each top Al and one H on each top N: a precursor of Si binds at N–H and loses NMe₂ as HNMe₂", "what_changes": "the rest of the precursor", "here": "SiMe₃(NMe₂)"}], "method": {"structures": "The slab was cut from the bulk crystal, with 4 bilayers and the same ending on its back. That and the lowest 2 bilayers are held. The best arrangements from annealing with the learned potential PET-MAD-S were at most 0.01 eV lower in DFT. The cell has r²SCAN+rVV10's own lattice constants. A learned potential (or in a few steps a rule) proposed the step's product, and r²SCAN+rVV10 in our DFT code relaxed it and the surface before the step. Lower forms may exist. The periodic cell is 10.56 by 9.95 Å at 118°, with about 10 Å of vacuum along z. For this record each method relaxed all but the 72 held atoms again, in that same cell, by our quasi-Newton optimiser on VASP's forces, to 0.015 eV/Å unless a doubt says otherwise.", "dft": "Plane-wave PAW DFT in VASP 6.6.1, with a cutoff of 520 eV, the Γ point alone, Gaussian smearing of 0.01 eV, a dipole correction, and no spin unless a note says so. A value is r²SCAN+rVV10's unless it names another method.", "vibrations": "Each method's force constants are from central differences of its forces, at ±0.03 Å, or ±0.015 Å for an H on C, N, O, F or another H. Only the atoms whose positions are listed move: the added and the reacting groups, some other groups whose bond to H the step stretches, shortens or turns, and some of the atoms that hold them. The others are held in place, and atoms that a translation of the slab relates share their constants.", "bands": "A band gathers nearby modes with one assignment, and gives their summed intensity and their mean wavenumber, weighted by the intensities of r²SCAN+rVV10's modes. Another method's modes, and those with every moving H replaced by D, are matched by overlap, and left out where that is poor. Modes under 300 cm⁻¹ aren't given, nor the slab's own, nor most that are dark because like groups move out of phase. A band's coupling is the kinetic energy that the held neighbours would have as free masses, as a share of its own. It's stated from 4%, where the band is less sure, and the band is left out from 8%, or from 30% for a ligand's own motion. Some that are given still lie among the slab's own phonons, and would mix with them.", "assignments": "Our code makes the assignments, by each bond's share of the potential energy and the bends' kinetic energies. Shares are rough for bends, and for bonds in a ring or a bridge, so a name with a share under half is unsure too. “On” lists a group's bonded neighbours, and a dash says nothing of a bond's order. Symmetric and antisymmetric compare a bridge's bonds to like atoms, and otherwise the like bonds of the atom that is named first. A skeletal bend changes the directions of the named atom's bonds to heavy atoms. Its share is scaled down above 1100 cm⁻¹, where such motion is mostly recoil. A group is called hydrogen-bonded if its H points towards a C, N, O or F within 2.2 Å, and weakly so within 2.6 Å. Those limits are 2.3 and 2.9 Å for a heavier chalcogen or halogen, and 1.8 and 2.05 Å for a hydride. A force constant is the Cartesian one between the bond's two atoms, along the bond, and not a valence one.", "intensities": "An intensity is the usual double-harmonic one, per mole of cells, for only the named directions of the field. The normal one is from the slope of the whole cell's dipole, so it includes the slab's screening, and is that for a field in the vacuum. That slope is found from the forces in fields of ±0.1 V/Å. The in-plane one sums both directions, from PBEsol's Born charges by perturbation theory, with no dipole correction. These are rough on so few k-points, and what their sum misses zero by is taken off the slab's own heavy atoms. ", "anharmonicity": "“With anharmonicity” is an estimate for stretches of H, which takes each bond as a Morse oscillator whose exponent is from DFT's forces at ±0.06 Å, with one exponent for all of a carbon's H. It's rough for hydrogen-bonded groups."}, "known_errors": ["Against 31 measured bands of groups on semiconductors, r²SCAN+rVV10's wavenumbers (with anharmonicity for stretches of H, and otherwise harmonic) are a median 0.6% off, or 12 cm⁻¹, with 12 too high. 30 are within 6%, and the worst is 7% off. Of 23 differences of 20 cm⁻¹ or more between like bands, 23 have the right sign, and their median error is 30%. That passed our marks, which were a median of 2.5%, nine in ten within 6%, four signs in five, and differences to 50%.", "Intensities weren't checked on surfaces. In 21 measured bands of 8 small gases, r²SCAN+rVV10's are a median 18% off, and lie between 0.7 and 1.6 times the measured ones, which are themselves unsure by 10 to 20%.", "The former's intensities of over 10 km/mol changed by a median of under 1% (at most 87%).", "The former's intensities of over 10 km/mol changed by a median 3% (at most 25%).", "Wavenumbers are unscaled, and are for this one structure at rest, with its periodic images moving in phase. Overtones, Fermi resonances, line widths, temperature, other conformers and sites, and coupling to groups that are held are all left out."], "before_the_step": {"moving_atoms": "Al₂N₄H₆", "modes_given": "16 of 36", "bands": [{"assignment": "antisymmetric N–H stretch of weakly hydrogen-bonded NH₂ on Al", "at": "N103 N109", "modes": 2, "harmonic_per_cm": {"r²SCAN+rVV10": 3556, "rev-vdW-DF2": 3444, "PBEsol": 3466}, "with_anharmonicity_per_cm": 3397, "harmonic_with_D_per_cm": 2614, "normal_intensity_km_per_mol": {"r²SCAN+rVV10": 0.6, "rev-vdW-DF2": 0.7, "PBEsol": 1.5}, "bond_Å": {"r²SCAN+rVV10": 1.013, "rev-vdW-DF2": 1.023, "PBEsol": 1.024}, "force_constant_eV_per_Å2": 41.3}, {"assignment": "symmetric N–H stretch of weakly hydrogen-bonded NH₂ on Al", "at": "N103 N109", "modes": 2, "harmonic_per_cm": {"r²SCAN+rVV10": 3445, "rev-vdW-DF2": 3332, "PBEsol": 3311}, "range_per_cm": [3445, 3453], "with_anharmonicity_per_cm": 3280, "harmonic_with_D_per_cm": 2497, "normal_intensity_km_per_mol": {"r²SCAN+rVV10": 0.3, "rev-vdW-DF2": 0.2, "PBEsol": 0.1}, "bond_Å": {"r²SCAN+rVV10": 1.015, "rev-vdW-DF2": 1.025, "PBEsol": 1.029}, "force_constant_eV_per_Å2": 40.4, "hydrogen_bond": "2.23 Å from H to N"}, {"assignment": "N–H stretch of weakly hydrogen-bonded NH on three Al", "at": "N92 N94", "modes": 2, "harmonic_per_cm": {"r²SCAN+rVV10": 3299, "rev-vdW-DF2": 3175, "PBEsol": 3143}, "with_anharmonicity_per_cm": 3123, "harmonic_with_D_per_cm": 2409, "bond_Å": {"r²SCAN+rVV10": 1.029, "rev-vdW-DF2": 1.04, "PBEsol": 1.044}, "force_constant_eV_per_Å2": 36.1, "hydrogen_bond": "2.24 Å from H to N"}, {"assignment": "scissor of NH₂ on Al", "at": "N103 N109", "modes": 2, "harmonic_per_cm": {"r²SCAN+rVV10": 1564, "rev-vdW-DF2": 1523, "PBEsol": 1497}, "range_per_cm": [1564, 1581], "harmonic_with_D_per_cm": 1156}, {"assignment": "bend of NH on three Al", "at": "N92 N94", "modes": 2, "harmonic_per_cm": {"r²SCAN+rVV10": 982, "rev-vdW-DF2": 977, "PBEsol": 983}, "range_per_cm": [982, 1014], "normal_intensity_km_per_mol": {"r²SCAN+rVV10": 0.0, "rev-vdW-DF2": 0.0, "PBEsol": 0.1}}, {"assignment": "bend of NH on three Al", "at": "N92 N94", "modes": 2, "harmonic_per_cm": {"r²SCAN+rVV10": 946, "rev-vdW-DF2": 938, "PBEsol": 935}, "range_per_cm": [941, 946], "harmonic_with_D_per_cm": 739, "normal_intensity_km_per_mol": {"r²SCAN+rVV10": 0.2, "rev-vdW-DF2": 0.0, "PBEsol": 0.0}}, {"assignment": "Al–N stretch of NH₂ on Al", "at": "N103 N109", "modes": 2, "harmonic_per_cm": {"r²SCAN+rVV10": 733, "rev-vdW-DF2": 707, "PBEsol": 707}, "range_per_cm": [715, 737], "by_field_per_cm": {"normal": 737, "in_plane": 730}, "harmonic_with_D_per_cm": 706, "bond_Å": {"r²SCAN+rVV10": 1.829, "rev-vdW-DF2": 1.844, "PBEsol": 1.843}, "force_constant_eV_per_Å2": 15.4}, {"assignment": "rock of NH₂ on Al", "at": "N103 N109", "share_percent": 76, "coupling_percent": 5, "modes": 2, "harmonic_per_cm": {"r²SCAN+rVV10": 730, "rev-vdW-DF2": 729, "PBEsol": 733}, "range_per_cm": [729, 753], "harmonic_with_D_per_cm": 566}], "strongest_left_out_for_their_coupling": ["symmetric Al–N stretch of NH on three Al", "wag of NH₂ on Al", "antisymmetric Al–N stretch of NH on three Al", "torsion of NH₂ on Al"], "agreement": "rev-vdW-DF2's wavenumbers lie a mean 2.2% below r²SCAN+rVV10's, and it agrees on the order of 3 of 3 pairs of bands 20 to 200 cm⁻¹ apart. PBEsol's wavenumbers lie a mean 2.5% below r²SCAN+rVV10's, and it agrees on the order of 3 of 3 pairs of bands 20 to 200 cm⁻¹ apart."}, "after_the_step": {"moving_atoms": "Al₂SiC₃H₁₄N₄", "modes_given": "42 of 72", "bands": [{"assignment": "less bonded N–H stretch of hydrogen-bonded NH₂ on Al", "at": "N109", "modes": 1, "harmonic_per_cm": {"r²SCAN+rVV10": 3590, "rev-vdW-DF2": 3482, "PBEsol": 3466}, "with_anharmonicity_per_cm": 3434, "harmonic_with_D_per_cm": 2635, "bond_Å": {"r²SCAN+rVV10": 1.009, "rev-vdW-DF2": 1.019, "PBEsol": 1.022}, "force_constant_eV_per_Å2": 42.3, "hydrogen_bond": "2.46 Å from H to C"}, {"assignment": "N–H stretch of hydrogen-bonded NH₂ on Al", "at": "N109", "modes": 1, "harmonic_per_cm": {"r²SCAN+rVV10": 3439, "rev-vdW-DF2": 3322, "PBEsol": 3308}, "with_anharmonicity_per_cm": 3271, "harmonic_with_D_per_cm": 2496, "normal_intensity_km_per_mol": {"r²SCAN+rVV10": 1.0, "rev-vdW-DF2": 0.8, "PBEsol": 1.2}, "bond_Å": {"r²SCAN+rVV10": 1.017, "rev-vdW-DF2": 1.028, "PBEsol": 1.031}, "force_constant_eV_per_Å2": 39.6, "hydrogen_bond": "2.18 Å from H to N"}, {"assignment": "N–H stretch of weakly hydrogen-bonded NH on Al and Si", "at": "N103", "modes": 1, "harmonic_per_cm": {"r²SCAN+rVV10": 3397, "rev-vdW-DF2": 3286, "PBEsol": 3254}, "with_anharmonicity_per_cm": 3230, "harmonic_with_D_per_cm": 2480, "normal_intensity_km_per_mol": {"r²SCAN+rVV10": 0.8, "rev-vdW-DF2": 1.2, "PBEsol": 0.1}, "bond_Å": {"r²SCAN+rVV10": 1.022, "rev-vdW-DF2": 1.032, "PBEsol": 1.037}, "force_constant_eV_per_Å2": 38.3, "hydrogen_bond": "2.33 Å from H to N"}, {"assignment": "N–H stretch of weakly hydrogen-bonded NH on three Al", "at": "N94", "modes": 1, "harmonic_per_cm": {"r²SCAN+rVV10": 3382, "rev-vdW-DF2": 3274, "PBEsol": 3267}, "with_anharmonicity_per_cm": 3219, "harmonic_with_D_per_cm": 2468, "bond_Å": {"r²SCAN+rVV10": 1.025, "rev-vdW-DF2": 1.034, "PBEsol": 1.037}, "force_constant_eV_per_Å2": 37.9, "hydrogen_bond": "2.50 Å from H to N"}, {"assignment": "N–H stretch of hydrogen-bonded NH on three Al", "at": "N92", "modes": 1, "harmonic_per_cm": {"r²SCAN+rVV10": 3225, "rev-vdW-DF2": 3094, "PBEsol": 3060}, "with_anharmonicity_per_cm": 3037, "harmonic_with_D_per_cm": 2355, "bond_Å": {"r²SCAN+rVV10": 1.033, "rev-vdW-DF2": 1.044, "PBEsol": 1.049}, "force_constant_eV_per_Å2": 34.6, "hydrogen_bond": "2.13 Å from H to N"}, {"assignment": "antisymmetric C–H stretch of CH₃ on Si", "at": "C146 C150 C154", "modes": 6, "harmonic_per_cm": {"r²SCAN+rVV10": 3088, "rev-vdW-DF2": 3004, "PBEsol": 3028}, "range_per_cm": [3071, 3118], "by_field_per_cm": {"normal": 3093, "in_plane": 3086}, "with_anharmonicity_per_cm": 2960, "harmonic_with_D_per_cm": 2283, "normal_intensity_km_per_mol": {"r²SCAN+rVV10": 24, "rev-vdW-DF2": 20, "PBEsol": 14}, "in_plane_intensity_km_per_mol": {"PBEsol": 99}, "bond_Å": {"r²SCAN+rVV10": 1.095, "rev-vdW-DF2": 1.103, "PBEsol": 1.104}, "force_constant_eV_per_Å2": 29.9}, {"assignment": "symmetric C–H stretch of CH₃ on Si", "at": "C146 C150 C154", "modes": 3, "harmonic_per_cm": {"r²SCAN+rVV10": 3001, "rev-vdW-DF2": 2926, "PBEsol": 2940}, "range_per_cm": [2992, 3024], "with_anharmonicity_per_cm": 2872, "harmonic_with_D_per_cm": 2156, "in_plane_intensity_km_per_mol": {"PBEsol": 16}, "bond_Å": {"r²SCAN+rVV10": 1.095, "rev-vdW-DF2": 1.103, "PBEsol": 1.104}, "force_constant_eV_per_Å2": 29.8}, {"assignment": "scissor of NH₂ on Al", "at": "N109", "modes": 1, "harmonic_per_cm": {"r²SCAN+rVV10": 1570, "rev-vdW-DF2": 1533, "PBEsol": 1507}, "harmonic_with_D_per_cm": 1159, "in_plane_intensity_km_per_mol": {"PBEsol": 0.1}}, {"assignment": "antisymmetric deformation of CH₃ on Si", "at": "C146 C150 C154", "modes": 6, "harmonic_per_cm": {"r²SCAN+rVV10": 1445, "rev-vdW-DF2": 1405, "PBEsol": 1380}, "range_per_cm": [1428, 1457], "by_field_per_cm": {"normal": 1455, "in_plane": 1441}, "harmonic_with_D_per_cm": 1043, "normal_intensity_km_per_mol": {"r²SCAN+rVV10": 10, "rev-vdW-DF2": 10, "PBEsol": 11}, "in_plane_intensity_km_per_mol": {"PBEsol": 27}}, {"assignment": "umbrella of CH₃ on Si", "at": "C146 C150 C154", "modes": 3, "harmonic_per_cm": {"r²SCAN+rVV10": 1262, "rev-vdW-DF2": 1234, "PBEsol": 1204}, "range_per_cm": [1260, 1271], "harmonic_with_D_per_cm": 1003, "normal_intensity_km_per_mol": {"r²SCAN+rVV10": 17, "rev-vdW-DF2": 15, "PBEsol": 19}, "in_plane_intensity_km_per_mol": {"PBEsol": 100}}, {"assignment": "bend of NH on Al and Si", "at": "N103", "modes": 1, "harmonic_per_cm": {"r²SCAN+rVV10": 1185, "rev-vdW-DF2": 1164, "PBEsol": 1157}}, {"assignment": "bend of NH on three Al", "at": "N92", "modes": 1, "harmonic_per_cm": {"r²SCAN+rVV10": 1040, "rev-vdW-DF2": 1033, "PBEsol": 1037}, "harmonic_with_D_per_cm": 793, "normal_intensity_km_per_mol": {"r²SCAN+rVV10": 0.0, "rev-vdW-DF2": 0.0, "PBEsol": 0.0}}, {"assignment": "bend of NH on three Al", "at": "N92", "modes": 1, "harmonic_per_cm": {"r²SCAN+rVV10": 971, "rev-vdW-DF2": 965, "PBEsol": 956}, "harmonic_with_D_per_cm": 763, "normal_intensity_km_per_mol": {"r²SCAN+rVV10": 0.1, "rev-vdW-DF2": 0.3, "PBEsol": 0.5}}, {"assignment": "bend of NH on three Al", "at": "N94", "modes": 1, "harmonic_per_cm": {"r²SCAN+rVV10": 934, "rev-vdW-DF2": 920, "PBEsol": 922}, "harmonic_with_D_per_cm": 734}, {"assignment": "Si–N stretch of NH on Al and Si", "at": "N103", "share_percent": 44, "mixed_with": "skeletal bend at Si on three C and N (16%)", "modes": 1, "harmonic_per_cm": {"r²SCAN+rVV10": 927, "rev-vdW-DF2": 901, "PBEsol": 905}, "bond_Å": {"r²SCAN+rVV10": 1.734, "rev-vdW-DF2": 1.75, "PBEsol": 1.746}, "force_constant_eV_per_Å2": 19.0}, {"assignment": "bend of NH on three Al", "at": "N94", "share_percent": 71, "modes": 1, "harmonic_per_cm": {"r²SCAN+rVV10": 896, "rev-vdW-DF2": 876, "PBEsol": 871}, "harmonic_with_D_per_cm": 723}, {"assignment": "rock of CH₃ on Si", "at": "C146 C150 C154", "share_percent": 78, "modes": 3, "harmonic_per_cm": {"r²SCAN+rVV10": 838, "rev-vdW-DF2": 819, "PBEsol": 808}, "range_per_cm": [831, 846], "by_field_per_cm": {"normal": 843, "in_plane": 838}, "harmonic_with_D_per_cm": 710}, {"assignment": "rock of NH₂ on Al", "at": "N109", "share_percent": 38, "mixed_with": "rock of CH₃ on Si (35%)", "modes": 1, "harmonic_per_cm": {"r²SCAN+rVV10": 760, "rev-vdW-DF2": 747}, "normal_intensity_km_per_mol": {"r²SCAN+rVV10": 0.1, "rev-vdW-DF2": 0.3}}, {"assignment": "rock of CH₃ on Si", "at": "C146 C150 C154", "share_percent": 52, "mixed_with": "rock of NH₂ on Al (18%)", "modes": 2, "harmonic_per_cm": {"r²SCAN+rVV10": 753, "rev-vdW-DF2": 740, "PBEsol": 730}, "range_per_cm": [752, 765], "by_field_per_cm": {"normal": 759, "in_plane": 753}}, {"assignment": "Al–N stretch of NH₂ on Al", "at": "N109", "modes": 1, "harmonic_per_cm": {"r²SCAN+rVV10": 732, "rev-vdW-DF2": 705, "PBEsol": 707}, "harmonic_with_D_per_cm": 704, "bond_Å": {"r²SCAN+rVV10": 1.827, "rev-vdW-DF2": 1.843, "PBEsol": 1.84}, "force_constant_eV_per_Å2": 15.5}, {"assignment": "antisymmetric Si–C stretch of CH₃ on Si", "at": "C146 C150 C154", "share_percent": 55, "mixed_with": "rock of CH₃ on Si (39%)", "modes": 2, "harmonic_per_cm": {"r²SCAN+rVV10": 679, "rev-vdW-DF2": 665, "PBEsol": 657}, "range_per_cm": [672, 689], "normal_intensity_km_per_mol": {"r²SCAN+rVV10": 1.1, "rev-vdW-DF2": 1.5, "PBEsol": 0.7}, "bond_Å": {"r²SCAN+rVV10": 1.876, "rev-vdW-DF2": 1.887, "PBEsol": 1.881}, "force_constant_eV_per_Å2": 14.2}, {"assignment": "rock of CH₃ on Si", "at": "C146 C150 C154", "share_percent": 67, "mixed_with": "antisymmetric Si–C stretch of CH₃ on Si (21%)", "modes": 1, "harmonic_per_cm": {"r²SCAN+rVV10": 664, "rev-vdW-DF2": 652, "PBEsol": 636}, "harmonic_with_D_per_cm": 502, "normal_intensity_km_per_mol": {"r²SCAN+rVV10": 0.0, "rev-vdW-DF2": 0.1, "PBEsol": 0.1}}, {"assignment": "symmetric Si–C stretch of CH₃ on Si", "at": "C146 C150 C154", "share_percent": 28, "coupling_percent": 8, "modes": 1, "harmonic_per_cm": {"r²SCAN+rVV10": 638, "rev-vdW-DF2": 625, "PBEsol": 627}, "normal_intensity_km_per_mol": {"r²SCAN+rVV10": 0.3, "rev-vdW-DF2": 1.1, "PBEsol": 0.4}, "bond_Å": {"r²SCAN+rVV10": 1.879, "rev-vdW-DF2": 1.89, "PBEsol": 1.884}, "force_constant_eV_per_Å2": 14.0}, {"assignment": "symmetric Si–C stretch of CH₃ on Si", "at": "C146 C150 C154", "share_percent": 23, "mixed_with": "Al–N stretch of NH on Al and Si (21%); Si–N stretch of NH on Al and Si (18%)", "coupling_percent": 6, "modes": 1, "harmonic_per_cm": {"r²SCAN+rVV10": 555, "rev-vdW-DF2": 537, "PBEsol": 535}, "bond_Å": {"r²SCAN+rVV10": 1.88, "rev-vdW-DF2": 1.89, "PBEsol": 1.884}, "force_constant_eV_per_Å2": 14.0}], "strongest_left_out_for_their_coupling": ["antisymmetric Al–N stretch of NH on three Al", "symmetric Al–N stretch of NH on three Al", "wag of NH₂ on Al", "skeletal bend at Si on three C and N", "torsion of NH₂ on Al"], "agreement": "rev-vdW-DF2's wavenumbers lie a mean 2.4% below r²SCAN+rVV10's, and it agrees on the order of 57 of 57 pairs of bands 20 to 200 cm⁻¹ apart. PBEsol's wavenumbers lie a mean 3.1% below r²SCAN+rVV10's, and it agrees on the order of 49 of 49 pairs of bands 20 to 200 cm⁻¹ apart."}, "difference_spectrum": {"about": "r²SCAN+rVV10's harmonic spectrum of the moving groups alone, after the step less before, for a field along the normal, with Gaussian lines 20 cm⁻¹ wide at half height. These are its largest peaks above 1110 cm⁻¹ that come from the bands given, each as the km/mol of one line of the same height. A band that only shifts makes a loss beside a gain, though one of the two can be too low or too weak to be listed. Gases aren't included. Nor are any groups that were held, whose intensities can change by as much or more, as an adsorbate screens or turns them.", "peaks": [{"per_cm": 3590, "mostly": "less bonded N–H stretch of hydrogen-bonded NH₂ on Al"}, {"per_cm": 3382, "mostly": "N–H stretch of weakly hydrogen-bonded NH on three Al"}, {"per_cm": 3299, "mostly": "N–H stretch of weakly hydrogen-bonded NH on three Al"}, {"per_cm": 3225, "mostly": "N–H stretch of hydrogen-bonded NH on three Al"}, {"per_cm": 3117, "gain": 7.6, "mostly": "antisymmetric C–H stretch of CH₃ on Si"}, {"per_cm": 3082, "mostly": "antisymmetric C–H stretch of CH₃ on Si"}, {"per_cm": 2996, "mostly": "symmetric C–H stretch of CH₃ on Si"}, {"per_cm": 1563, "mostly": "scissor of NH₂ on Al"}, {"per_cm": 1457, "gain": 8.8, "mostly": "antisymmetric deformation of CH₃ on Si"}, {"per_cm": 1262, "mostly": "umbrella of CH₃ on Si"}, {"per_cm": 1185, "mostly": "bend of NH on Al and Si"}], "held_groups": "By PBEsol's forces in fields of ±0.1 V/Å, and with each bond as a local mode, the held bonds' stretches' summed normal intensity goes from 96 to 95 km/mol for 12 N–H."}, "run_times": ["r²SCAN+rVV10 relaxation in VASP, after a rough warm-up in PBEsol, 2 runs (144 to 156 atoms): 821 to 858 s each on 32 vCPUs (AMD EPYC, Intel Xeon).", "r²SCAN+rVV10 force constants and dipole derivatives by finite differences in VASP, after a rough warm-up in PBEsol, 6 runs (144 to 156 atoms): 1,797 to 11,015 s each on 32 vCPUs (AMD EPYC, Intel Xeon).", "r²SCAN+rVV10 forces in two fields along the normal in VASP, after a rough warm-up in PBEsol, 2 runs (144 to 156 atoms): 514 to 527 s each on 32 vCPUs (AMD EPYC, Intel Xeon).", "rev-vdW-DF2 relaxation in VASP, after a rough warm-up in PBEsol, 2 runs (144 to 156 atoms): 677 to 1,124 s each on 16 vCPUs (AMD EPYC).", "rev-vdW-DF2 force constants and dipole derivatives by finite differences in VASP, after a rough warm-up in PBEsol, 6 runs (144 to 156 atoms): 1,221 to 7,886 s each on 16 vCPUs (AMD EPYC).", "rev-vdW-DF2 forces in two fields along the normal in VASP, after a rough warm-up in PBEsol, 2 runs (144 to 156 atoms): 452 to 505 s each on 16 vCPUs (AMD EPYC, Intel Xeon).", "PBEsol relaxation in VASP, after a rough warm-up in PBEsol, 2 runs (144 to 156 atoms): 470 to 940 s each on 16 vCPUs (AMD EPYC).", "PBEsol force constants and dipole derivatives by finite differences in VASP, after a rough warm-up in PBEsol, 6 runs (144 to 156 atoms): 480 to 3,730 s each on 16 vCPUs (AMD EPYC, Intel Xeon).", "PBEsol Born charges by perturbation theory in VASP, after a rough warm-up in PBEsol, 2 runs (144 to 156 atoms): 2,312 to 4,186 s each on 16 vCPUs (AMD EPYC).", "PBEsol forces in two fields along the normal in VASP, after a rough warm-up in PBEsol, 2 runs (144 to 156 atoms): 235 to 374 s each on 16 vCPUs (AMD EPYC)."]}